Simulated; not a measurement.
{"formula": "Sc3Mg2In", "space_group": "P4/mmm", "property": "electric field gradients and quadrupole couplings", "method": {"name": "r²SCAN", "program": "dft", "known_error": "In our tests on 74 crystals, none a known magnet or with a U, 83 quadrupole couplings lay typically 10% from the measured ones, but small ones can be far off, and in four salts with nearly degenerate d orbitals Fe's Mössbauer splittings were mostly 1.6 to 3 times too large."}, "notes": ["The gradients are for atoms at rest. Vzz is the tensor's principal value of largest size. A coupling is the size of eQVzz/h, for the isotope's tabulated quadrupole moment Q (Stone, IAEA, INDC(NDS)-0833, 2021). A site's number counts its element's sites in the structure's order.", "Spin–orbit coupling is left out, which can move the gradients at and beside In. In our tests it moved some heavy elements' by next to nothing, and Bi's in Bi₂Se₃ by over half.", "The gradients are those of the magnetic state, whose order, uneven filling of the orbitals or slight distortion can give a site a gradient or an asymmetry that the structure's symmetry forbids. Where it makes a site's atoms differ, the largest is given. An NQR line leaves out the hyperfine field of that order, which would split it."], "caution": "Some of these results are doubtful; see the notes after them.", "values": {"sites": {"Sc1": {"Vzz_1e21_V_per_m2": 0.19, "asymmetry": 0.3, "isotope": "45Sc", "quadrupole_coupling_size_MHz": 1.02, "highest_NQR_line_MHz": 0.216}, "Sc2": {"Vzz_1e21_V_per_m2": -0.53, "asymmetry": 0.77, "isotope": "45Sc", "quadrupole_coupling_size_MHz": 2.81, "highest_NQR_line_MHz": 0.565}, "Mg": {"Vzz_1e21_V_per_m2": 0.51, "asymmetry": 0.04, "isotope": "25Mg", "quadrupole_coupling_size_MHz": 2.47, "highest_NQR_line_MHz": 0.74}, "In": {"Vzz_1e21_V_per_m2": -6.2, "asymmetry": 0.23, "Vzz_axis": "along c", "isotope": "115In", "quadrupole_coupling_size_MHz": 116, "highest_NQR_line_MHz": 19.2}}}, "structure": {"cell": {"a": 3.616, "c": 10.489}, "sites": [["Sc", "1a", 0, 0, 0], ["Sc", "2g", 0, 0, 0.3353], ["Mg", "2h", 0.5, 0.5, 0.1664], ["In", "1d", 0.5, 0.5, 0.5]], "relaxed_in": "r²SCAN", "starting_structure": "a calculated one from the Alexandria database"}, "ground_state": {"method": "r²SCAN", "program": "dft", "energy_above_hull_meV_per_atom": 32, "magnetic_order": "antiferromagnetic", "kind_of_order_is_decided_in_this_method": false}, "notes_on_the_results": {"notes": ["By Löwdin's projections, In's p orbital along the axis of Vzz holds 1.12 electrons, and the two across it 0.87 each on average. These counts move charge from anions to cations, so they compare only between sites with like neighbours, and to about 0.03 electron. In our tests such counts followed large changes of a gradient, but not always those of about 10%.", "At Sc1, Sc2 and Mg, a coarser mesh of k-points may change the gradient by up to a quarter, or by 0.04 × 10²¹ V/m² where it is small.", "The remaining notes are on the crystal's structure and ground state.", "Another structure of this formula, one built by analogy with a form of Sc₃Cd₂In, in space group P-3m1, lies 26 meV per atom below the crystal.", "The magnetic order is undecided, since the lowest states are too close to rank with confidence. DFT often gives a metal weak moments that the real one lacks, so this one's may not be real.", "In its magnetic order, a distortion strains the crystal by up to 1.2%, which is averaged out in the structure that is given."]}, "run_times": {"this_property": ["r²SCAN single point with electric field gradients, 2 runs (12 atoms, spin-polarised): 39 s (330 k-points) and 64 s (700 k-points) on 16 vCPUs (Intel Xeon).", "r²SCAN single point (12 atoms, 300 k-points, spin-polarised): 47 s on 16 vCPUs (Intel Xeon).", "Together these used 40 vCPU-minutes."]}}